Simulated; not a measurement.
{"series": "Ions by the loss of F from AsFₙ, in the gas", "what_changes": "the number of F ligands, n", "about": "These values are gathered from the members' own records, and the series may have further members that aren't given here. A pair of members is compared in the methods that have both. The methods disagree on it if two put it in opposite orders, each by more than any stated margin, and it's otherwise too close to tell if one is within that margin. Signs are counted likewise. A percentage is null where the mean size is within the margin. Agreement between methods doesn't show that they're right.", "quantities": [{"quantity": "the threshold at 0 K of dissociative attachment, with the electron on what is lost, in eV", "methods_and_checks": ["A threshold is the least energy that an electron has to bring for the parts at rest, with no barrier or resonance calculated, and a negative one means that the step gives out energy. Single points in PySCF, in a triple-zeta basis with diffuse functions (quadruple zeta for CCSD(T)), on ωB97X-D3(BJ) structures, with a shared spin–orbit shift and, unless the value is vertical, zero-point energy. A member may never have been made. Each ion has the lowest form that any start reached. Other isomers weren't searched for, and may lie lower. Thresholds of attachment aren't checked against measurements."], "members": [{"member": "e⁻ + AsF → As + F⁻", "ωB97M-V": 0.9, "PBE0-D3(BJ)": 0.94, "r²SCAN-D4": 1.0, "B2GP-PLYP-D3(BJ)": 0.82, "CCSD(T)": 0.76}, {"member": "e⁻ + AsF2 → AsF + F⁻", "ωB97M-V": 1.25, "PBE0-D3(BJ)": 1.26, "r²SCAN-D4": 1.31, "B2GP-PLYP-D3(BJ)": 1.17, "CCSD(T)": 1.2}, {"member": "e⁻ + AsF3 → AsF2 + F⁻", "ωB97M-V": 1.62, "PBE0-D3(BJ)": 1.61, "r²SCAN-D4": 1.67, "B2GP-PLYP-D3(BJ)": 1.57, "CCSD(T)": 1.69}, {"member": "e⁻ + AsF4 → AsF3 + F⁻", "ωB97M-V": -1.91, "PBE0-D3(BJ)": -1.72, "r²SCAN-D4": -1.57, "B2GP-PLYP-D3(BJ)": -1.94, "CCSD(T)": -1.89}, {"member": "e⁻ + AsF5 → AsF4 + F⁻", "note": "ωB97M-V is 0.36 eV from CCSD(T) for this value, so the main value is unsure.", "ωB97M-V": 0.86, "PBE0-D3(BJ)": 0.86, "r²SCAN-D4": 0.89, "B2GP-PLYP-D3(BJ)": 0.92, "CCSD(T)": 1.22}], "agreement": {"margin": 0.05, "all methods": {"on_each_member's_sign": {"agree": 5, "disagree": 0}, "on_each_pair's_order": {"agree": 8, "disagree": 1, "too_close_to_tell": 1}}, "PBE0-D3(BJ) against ωB97M-V": {"on_each_member's_sign": {"agree": 5, "disagree": 0}, "on_each_pair's_order": {"agree": 9, "disagree": 0, "too_close_to_tell": 1}, "mean_difference": 0.046, "mean_absolute_difference_as_percent_of_the_mean_size": 3.8, "mean_absolute_difference_in_changes_between_members_as_percent_of_their_mean_size": 5.9}, "r²SCAN-D4 against ωB97M-V": {"on_each_member's_sign": {"agree": 5, "disagree": 0}, "on_each_pair's_order": {"agree": 9, "disagree": 0, "too_close_to_tell": 1}, "mean_difference": 0.116, "mean_absolute_difference_as_percent_of_the_mean_size": 8.9, "mean_absolute_difference_in_changes_between_members_as_percent_of_their_mean_size": 9.0}, "B2GP-PLYP-D3(BJ) against ωB97M-V": {"on_each_member's_sign": {"agree": 5, "disagree": 0}, "on_each_pair's_order": {"agree": 9, "disagree": 0, "too_close_to_tell": 1}, "mean_difference": -0.036, "mean_absolute_difference_as_percent_of_the_mean_size": 4.6, "mean_absolute_difference_in_changes_between_members_as_percent_of_their_mean_size": 4.4}, "CCSD(T) against ωB97M-V": {"on_each_member's_sign": {"agree": 5, "disagree": 0}, "on_each_pair's_order": {"agree": 8, "disagree": 0, "too_close_to_tell": 2}, "mean_difference": 0.052, "mean_absolute_difference_as_percent_of_the_mean_size": 9.8, "mean_absolute_difference_in_changes_between_members_as_percent_of_their_mean_size": 15.0}}}, {"quantity": "the threshold at 0 K of dissociative ionisation, in eV", "methods_and_checks": ["A threshold is the least energy that an electron has to bring for the parts at rest, with no barrier or resonance calculated, and a negative one means that the step gives out energy. Single points in PySCF, in a triple-zeta basis with diffuse functions (quadruple zeta for CCSD(T)), on ωB97X-D3(BJ) structures, with a shared spin–orbit shift and, unless the value is vertical, zero-point energy. A member may never have been made. Each ion has the lowest form that any start reached. Other isomers weren't searched for, and may lie lower. The check that follows covers only the members that are marked as within it. On 16 measured thresholds of dissociative ionisation (of halomethanes, three hydrides and three carbonyls), ωB97M-V is off by a mean of 0.25 eV (2.1%), which passes the limit of 3% that was set beforehand, as do its trends."], "members": [{"member": "e⁻ + AsF → As⁺ + F + 2 e⁻", "note": "One determinant may give only part of the spin–orbit lowering of the free As⁺, so thresholds that produce it may be too high.", "ωB97M-V": 13.84, "PBE0-D3(BJ)": 13.98, "r²SCAN-D4": 14.26, "B2GP-PLYP-D3(BJ)": 13.85, "CCSD(T)": 13.9}, {"member": "e⁻ + AsF2 → AsF⁺ + F + 2 e⁻", "ωB97M-V": 13.81, "PBE0-D3(BJ)": 13.88, "r²SCAN-D4": 14.07, "B2GP-PLYP-D3(BJ)": 13.82, "CCSD(T)": 13.87}, {"member": "e⁻ + AsF3 → AsF2⁺ + F + 2 e⁻", "ωB97M-V": 13.98, "PBE0-D3(BJ)": 13.98, "r²SCAN-D4": 14.11, "B2GP-PLYP-D3(BJ)": 13.98, "CCSD(T)": 14.06}, {"member": "e⁻ + AsF4 → AsF3⁺ + F + 2 e⁻", "ωB97M-V": 13.75, "PBE0-D3(BJ)": 13.71, "r²SCAN-D4": 13.83, "B2GP-PLYP-D3(BJ)": 13.72, "CCSD(T)": 13.73}, {"member": "e⁻ + AsF5 → AsF4⁺ + F + 2 e⁻", "ωB97M-V": 13.72, "PBE0-D3(BJ)": 13.64, "r²SCAN-D4": 13.8, "B2GP-PLYP-D3(BJ)": 13.68, "CCSD(T)": 13.72}], "agreement": {"margin": 0.05, "all methods": {"on_each_member's_sign": {"agree": 5, "disagree": 0}, "on_each_pair's_order": {"agree": 6, "disagree": 1, "too_close_to_tell": 3}}, "PBE0-D3(BJ) against ωB97M-V": {"on_each_member's_sign": {"agree": 5, "disagree": 0}, "on_each_pair's_order": {"agree": 7, "disagree": 0, "too_close_to_tell": 3}, "mean_difference": 0.018, "mean_absolute_difference_as_percent_of_the_mean_size": 0.5, "mean_absolute_difference_in_changes_between_members_as_percent_of_their_mean_size": 90.2}, "r²SCAN-D4 against ωB97M-V": {"on_each_member's_sign": {"agree": 5, "disagree": 0}, "on_each_pair's_order": {"agree": 6, "disagree": 1, "too_close_to_tell": 3}, "mean_difference": 0.194, "mean_absolute_difference_as_percent_of_the_mean_size": 1.4, "mean_absolute_difference_in_changes_between_members_as_percent_of_their_mean_size": 141.0}, "B2GP-PLYP-D3(BJ) against ωB97M-V": {"on_each_member's_sign": {"agree": 5, "disagree": 0}, "on_each_pair's_order": {"agree": 8, "disagree": 0, "too_close_to_tell": 2}, "mean_difference": -0.01, "mean_absolute_difference_as_percent_of_the_mean_size": 0.1, "mean_absolute_difference_in_changes_between_members_as_percent_of_their_mean_size": 23.0}, "CCSD(T) against ωB97M-V": {"on_each_member's_sign": {"agree": 5, "disagree": 0}, "on_each_pair's_order": {"agree": 8, "disagree": 0, "too_close_to_tell": 2}, "mean_difference": 0.036, "mean_absolute_difference_as_percent_of_the_mean_size": 0.3, "mean_absolute_difference_in_changes_between_members_as_percent_of_their_mean_size": 42.6}}}, {"quantity": "the threshold at 0 K of dissociative attachment, with the electron on what remains, in eV", "methods_and_checks": ["A threshold is the least energy that an electron has to bring for the parts at rest, with no barrier or resonance calculated, and a negative one means that the step gives out energy. Single points in PySCF, in a triple-zeta basis with diffuse functions (quadruple zeta for CCSD(T)), on ωB97X-D3(BJ) structures, with a shared spin–orbit shift and, unless the value is vertical, zero-point energy. A member may never have been made. Each ion has the lowest form that any start reached. Other isomers weren't searched for, and may lie lower. Thresholds of attachment aren't checked against measurements."], "members": [{"member": "e⁻ + AsF → As⁻ + F", "ωB97M-V": 3.43, "PBE0-D3(BJ)": 3.37, "r²SCAN-D4": 3.44, "B2GP-PLYP-D3(BJ)": 3.46, "CCSD(T)": 3.39}, {"member": "e⁻ + AsF2 → AsF⁻ + F", "ωB97M-V": 3.55, "PBE0-D3(BJ)": 3.5, "r²SCAN-D4": 3.63, "B2GP-PLYP-D3(BJ)": 3.59, "CCSD(T)": 3.56}, {"member": "e⁻ + AsF3 → AsF2⁻ + F", "ωB97M-V": 3.8, "PBE0-D3(BJ)": 3.76, "r²SCAN-D4": 3.94, "B2GP-PLYP-D3(BJ)": 3.85, "CCSD(T)": 3.89}, {"member": "e⁻ + AsF4 → AsF3⁻ + F", "ωB97M-V": 0.78, "PBE0-D3(BJ)": 0.79, "r²SCAN-D4": 1.0, "B2GP-PLYP-D3(BJ)": 0.78, "CCSD(T)": 0.94}, {"member": "e⁻ + AsF5 → AsF4⁻ + F", "note": "ωB97M-V is 0.42 eV from CCSD(T) for this value, so the main value is unsure.", "ωB97M-V": -0.24, "PBE0-D3(BJ)": -0.18, "r²SCAN-D4": -0.01, "B2GP-PLYP-D3(BJ)": -0.12, "CCSD(T)": 0.19}], "agreement": {"margin": 0.05, "all methods": {"on_each_member's_sign": {"agree": 4, "disagree": 1}, "on_each_pair's_order": {"agree": 10, "disagree": 0}}, "PBE0-D3(BJ) against ωB97M-V": {"on_each_member's_sign": {"agree": 5, "disagree": 0}, "on_each_pair's_order": {"agree": 10, "disagree": 0}, "mean_difference": -0.016, "mean_absolute_difference_as_percent_of_the_mean_size": 1.9, "mean_absolute_difference_in_changes_between_members_as_percent_of_their_mean_size": 2.8}, "r²SCAN-D4 against ωB97M-V": {"on_each_member's_sign": {"agree": 4, "disagree": 0, "too_close_to_tell": 1}, "on_each_pair's_order": {"agree": 10, "disagree": 0}, "mean_difference": 0.136, "mean_absolute_difference_as_percent_of_the_mean_size": 5.8, "mean_absolute_difference_in_changes_between_members_as_percent_of_their_mean_size": 5.3}, "B2GP-PLYP-D3(BJ) against ωB97M-V": {"on_each_member's_sign": {"agree": 5, "disagree": 0}, "on_each_pair's_order": {"agree": 10, "disagree": 0}, "mean_difference": 0.048, "mean_absolute_difference_as_percent_of_the_mean_size": 2.0, "mean_absolute_difference_in_changes_between_members_as_percent_of_their_mean_size": 2.4}, "CCSD(T) against ωB97M-V": {"on_each_member's_sign": {"agree": 4, "disagree": 1}, "on_each_pair's_order": {"agree": 10, "disagree": 0}, "mean_difference": 0.13, "mean_absolute_difference_as_percent_of_the_mean_size": 6.2, "mean_absolute_difference_in_changes_between_members_as_percent_of_their_mean_size": 10.0}}}]}